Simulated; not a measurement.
{"formula": "PbPa2Se6", "space_group": "P-31m", "property": "relaxed structure and formation energy", "method": {"name": "r²SCAN+rVV10", "program": "dft", "known_error": "On compounds of Pa to Cm in our tests, with or without rVV10, it missed over 50 measured formation enthalpies by 0.07 to 0.08 eV per atom and 147 volumes by 2.2% on average. Its competing phases and elements may have used any of our builds. Put on one zero, their energies agreed within 0.13 meV per atom in nine of ten, but about one magnetic run in fifty ended in another state."}, "notes": ["A learned potential took the relaxation's first steps, and DFT finished it. No distortion of lower symmetry was looked for, except any that an order of spins or orbitals brings, so the crystal may be unstable against one.", "The values with spin–orbit coupling rest on a further run, with no atom moved. All the others leave it out. With Pa to Cm we haven't tested the coupling's effect on the formation energy against measurement, and it can differ much between functionals and between programs.", "The hull is built from a list of measured and predicted phases of these elements, in the same method. Most of those were relaxed by a learned potential and then loosely by DFT, which in a few left the potential's cell as it was.", "In our tests the cohesive energies of Th to Cm missed by up to 1 eV per atom.", "Without spin–orbit coupling, which lowers free atoms of Tl, Pb, Bi and Po, the cohesive energy is too high.", "The formation energy is relative to fcc Pb, tetragonal Pa and trigonal Se.", "Our list of phases has no other structure of this formula, so none was compared.", "Few compounds of Pa have been made, so a missing competing phase is likelier than usual.", "Protactinium has no stable isotope, so this crystal is radioactive.", "Without spin–orbit coupling, the gap in r²SCAN+rVV10 of a compound of Pb, Bi or Po can be far wider than the real one, as it is in PbTe and Bi₂Te₃.", "With spin–orbit coupling a gap in r²SCAN+rVV10 is usually too narrow, so it needn't be nearer the real one than the gap without."], "structure": {"cell": {"a": 7.194, "c": 6.253}, "sites": [["Pb", "1a", 0, 0, 0], ["Pa", "2d", "1/3", "2/3", 0.5], ["Se", "6k", 0.3622, 0, 0.2548]], "relaxed_in": "r²SCAN+rVV10", "before_relaxation": {"source": "a calculated one from the Alexandria database", "space_group": "P-31m", "cell": {"a": 7.257, "c": 6.393}, "sites": [["Pb", "1a", 0, 0, 0], ["Pa", "2d", "1/3", "2/3", 0.5], ["Se", "6k", 0.362, 0, 0.2604]]}}, "values": {"formation_energy_eV_per_atom": -1.269, "energy_above_hull_meV_per_atom": 43, "cohesive_energy_eV_per_atom": 4.94, "band_gap_eV": 0.91, "gap_is_direct": false, "least_direct_gap_eV": 0.92, "density_g_per_cm3": 6.77, "volume_Å3_per_atom": 31.14, "magnetic_order": "none", "formation_energy_with_spin_orbit_eV_per_atom": -1.261, "band_gap_with_spin_orbit_eV": 0.66, "least_direct_gap_with_spin_orbit_eV": 0.77, "dimensions_of_bonding": 3, "is_polar": false, "nearest_neighbours_Å": {"Pa–Se": 2.77, "Pb–Se": 3.05}, "neighbours": {"Pb": "6 Se at 3.05 Å [PbSe₆ octahedron, angles 85 to 95°]", "Pa": "6 Se at 2.77 Å [PaSe₆ octahedron, angles 83 to 93°]", "Se": "2 Pa at 2.77 Å (97° apart) and 1 Pb at 3.05 Å"}, "lowest_mixture_of_other_formulas": [{"formula": "Pa2Se5", "space_group": "C2/c", "share_of_atoms": 0.778, "formation_energy_eV_per_atom": -1.496, "structure_is_from": "Alexandria"}, {"formula": "PbSe", "space_group": "Fm-3m", "share_of_atoms": 0.222, "formation_energy_eV_per_atom": -0.669, "structure_is_from": "the Materials Project"}], "energy_above_that_mixture_meV_per_atom": 43}, "notes_on_the_results": {"notes": ["Through its 6 Se, Pb shares corners with 12 Pa. Through its 6 Se, Pa shares edges with 3 Pa, and corners with 6 Pb.", "The relaxed crystal is itself among the listed phases, one from Alexandria.", "No moments survive from a start with parallel spins.", "The band gap is indirect, from A to a point near k = (0.12, 0.12, 0). The least direct gap lies at A. Here k is in the reciprocal axes of the conventional cell.", "Spin–orbit coupling changes the gap by at most a third, and on average narrows the direct gaps by under a third of the least one, so the bands are taken not to be inverted by it."]}, "run_times": {"relaxation_and_ground_state": ["The learned potential PET-MAD, first guess at the structure, which DFT may not use (9 atoms): 11 s on 4 vCPUs (Intel Xeon).", "r²SCAN+rVV10 single point, 3 runs (9 atoms): from 8 s (4×4×4 k-mesh, spin-polarised) to 9 s (150 k-points) on 4 vCPUs (AMD EPYC), summing to 25 s.", "r²SCAN+rVV10 relaxation (9 atoms, 80 k-points, 6 steps): 9 s on 16 vCPUs (AMD EPYC).", "r²SCAN+rVV10 single point with band energies (9 atoms, 96 k-points, bands at 82 k-points): 9 s on 16 vCPUs (AMD EPYC).", "r²SCAN+rVV10 single point with band energies (9 atoms, 96 k-points, bands at 40 k-points): 18 s on 4 vCPUs (AMD EPYC).", "r²SCAN+rVV10+SOC single point with band energies, 2 runs (9 atoms, 4×4×4 k-mesh): 11 s (bands at 10 k-points) and 13 s (with a search for the band edges over many further k-points) on 16 vCPUs.", "Together these used 15 vCPU-minutes."]}}